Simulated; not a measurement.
{"formula": "Cs4I3Cl", "space_group": "Cmmm", "property": "electric field gradients and quadrupole couplings", "method": {"name": "r²SCAN+rVV10", "program": "dft", "known_error": "In our tests on 74 crystals, 83 quadrupole couplings of various elements lay typically 10% from the measured ones, and within 25% four times in five, though small ones can be far off."}, "notes": ["The gradients are for atoms at rest. Vzz is the tensor's principal value of largest size. A coupling is the size of eQVzz/h, for the isotope's tabulated quadrupole moment Q (Stone, IAEA, INDC(NDS)-0833, 2021). A site's number counts its element's sites in the structure's order.", "Spin–orbit coupling is left out, which can move the gradients at and beside I. In our tests it moved some heavy elements' by next to nothing, and Bi's in Bi₂Se₃ by over half.", "The remaining notes are on the crystal's structure and ground state.", "The gap of a halide in r²SCAN+rVV10 is typically 25 to 35% too narrow, by our tests.", "With spin–orbit coupling a gap in r²SCAN+rVV10 is usually too narrow, so it needn't be nearer the real one than the gap without."], "caution": "Some of these results are doubtful; see the notes after them.", "values": {"sites": {"Cs1": {"Vzz_1e21_V_per_m2": -1.16, "asymmetry": 0.6, "isotope": "133Cs", "quadrupole_coupling_size_MHz": 0.096, "highest_NQR_line_MHz": 0.02}, "Cs2": {"Vzz_1e21_V_per_m2": 1.08, "asymmetry": 0.23, "isotope": "133Cs", "quadrupole_coupling_size_MHz": 0.09, "highest_NQR_line_MHz": 0.019}, "I1": {"Vzz_1e21_V_per_m2": -1.58, "asymmetry": 0.85, "isotope": "127I", "quadrupole_coupling_size_MHz": 26.2, "highest_NQR_line_MHz": 7.11}, "I2": {"Vzz_1e21_V_per_m2": 1.75, "asymmetry": 0.94, "isotope": "127I", "quadrupole_coupling_size_MHz": 29.2, "highest_NQR_line_MHz": 7.79}, "Cl": {"Vzz_1e21_V_per_m2": 0.36, "asymmetry": 0.69, "Vzz_axis": "along c", "isotope": "35Cl", "quadrupole_coupling_size_MHz": 0.713, "highest_NQR_line_MHz": 0.383}}}, "structure": {"cell": {"a": 10.609, "b": 14.991, "c": 5.297}, "sites": [["Cs", "4g", 0.2305, 0, 0], ["Cs", "4j", 0, 0.2388, 0.5], ["I", "2c", 0.5, 0, 0.5], ["I", "4e", 0.25, 0.25, 0], ["Cl", "2d", 0, 0, 0.5]], "relaxed_in": "r²SCAN+rVV10", "starting_structure": "a calculated one from the Alexandria database"}, "ground_state": {"method": "r²SCAN+rVV10", "program": "dft", "energy_above_hull_meV_per_atom": 57, "magnetic_order": "none"}, "notes_on_the_results": {"notes": ["By Löwdin's projections, Cl's p orbital along the axis of Vzz holds 1.84 electrons, and the two across it 1.85 each on average. These counts move charge from anions to cations, so they compare only between sites with like neighbours, and to about 0.03 electron. In our tests an imbalance of under 0.2 electron followed the gradient poorly.", "Where the asymmetry is near 1, Vzz's sign and axis say little."]}, "run_times": {"this_property": ["r²SCAN+rVV10 single point with electric field gradients (8 atoms, 96 k-points): 27 s on 4 vCPUs (Intel Xeon).", "r²SCAN+rVV10 single point (8 atoms, 96 k-points): 27 s on 4 vCPUs (AMD EPYC).", "Together these used 3.6 vCPU-minutes."]}}